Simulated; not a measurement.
{"formula": "SrCaAu2", "space_group": "P4/mmm", "property": "relaxed structure and formation energy", "method": {"name": "r²SCAN", "program": "dft", "known_error": "On alloys and other crystals with few anions or none in our tests, it missed measured formation enthalpies by 0.05 eV per atom and volumes by 1.5% on average. Its competing phases and elements may have used any of our builds. Put on one zero, their energies agreed within 0.13 meV per atom in nine of ten, but about one magnetic run in fifty ended in another state."}, "notes": ["A learned potential took the relaxation's first steps, and DFT finished it. No distortion of lower symmetry was looked for, except any that an order of spins or orbitals brings, so the crystal may be unstable against one.", "The values with spin–orbit coupling rest on a further run, with no atom moved. All the others leave it out.", "The hull is built from a list of measured and predicted phases of these elements, in the same method. Most of those were relaxed by a learned potential and then loosely by DFT, which in a few left the potential's cell as it was.", "In our tests the cohesive energies of 22 transition metals missed by 0.4 eV per atom on average, and a compound carries its elements' errors in proportion.", "The states at the Fermi level are averaged over about 0.1 eV.", "The formation energy is relative to fcc Sr (ferromagnetic in r²SCAN, unlike the real metal; the moments lower that metal by about 8 meV per Sr atom), fcc Ca and fcc Au."], "values": {"formation_energy_eV_per_atom": -0.786, "energy_above_hull_meV_per_atom": 51, "cohesive_energy_eV_per_atom": 3.47, "band_gap_eV": 0.0, "states_at_fermi_level_per_eV_per_atom": 0.66, "unenhanced_sommerfeld_coefficient_mJ_per_K2_per_mol_of_atoms": 1.55, "density_g_per_cm3": 8.5, "volume_Å3_per_atom": 25.48, "magnetic_order": "none", "formation_energy_with_spin_orbit_eV_per_atom": -0.786, "band_gap_with_spin_orbit_eV": 0.0, "states_at_fermi_level_with_spin_orbit_per_eV_per_atom": 0.71, "dimensions_of_bonding": 3, "is_polar": false, "nearest_neighbours_Å": {"Ca–Au": 3.11, "Sr–Au": 3.32}, "neighbours": {"Sr": "8 Au at 3.32 Å, 2 Ca at 3.68 Å and 4 Sr at 3.72 Å", "Ca": "8 Au at 3.11 Å and 2 Sr at 3.68 Å", "Au": "4 Ca at 3.11 Å, 1 Au at 3.31 Å and 4 Sr at 3.32 Å"}, "shortest_distances_of_other_pairs_Å": {"Ca–Ca": 3.72}, "lowest_mixture_of_other_formulas": [{"formula": "SrAu", "space_group": "P2_1/m", "share_of_atoms": 0.5, "formation_energy_eV_per_atom": -0.822, "structure_is_from": "the Materials Project"}, {"formula": "CaAu", "space_group": "P2_1/m", "share_of_atoms": 0.5, "formation_energy_eV_per_atom": -0.853, "structure_is_by_analogy": true}], "energy_above_that_mixture_meV_per_atom": 51}, "structure": {"cell": {"a": 3.719, "c": 7.368}, "sites": [["Sr", "1a", 0, 0, 0], ["Ca", "1b", 0, 0, 0.5], ["Au", "2h", 0.5, 0.5, 0.2753]], "relaxed_in": "r²SCAN", "before_relaxation": {"source": "a calculated one from the Alexandria database", "space_group": "P4/mmm", "cell": {"a": 3.759, "c": 7.45}, "sites": [["Sr", "1a", 0, 0, 0], ["Ca", "1b", 0, 0, 0.5], ["Au", "2h", 0.5, 0.5, 0.2739]]}}, "notes_on_the_results": {"notes": ["Another structure of this formula, one from Alexandria in space group Amm2, lies 32 meV per atom below the crystal. That structure has a formation energy of −0.818 eV per atom and 27.4 Å³ per atom, and is listed with 4 atoms in its primitive cell. On its own mesh of k-points, that structure's gap is zero in r²SCAN.", "No lower state came from starting with parallel spins."]}, "run_times": {"relaxation_and_ground_state": ["The learned potential PET-MAD, first guess at the structure, which DFT may not use (4 atoms): 11 s on 4 vCPUs (Intel Xeon).", "r²SCAN single point, 4 runs (4 atoms): from 6 s (294 k-points, light settings) to 12 s (100 k-points, spin-polarised) on 4 vCPUs, summing to 34 s.", "r²SCAN relaxation (4 atoms, 384 k-points, 5 steps): 14 s on 4 vCPUs (Intel Xeon).", "r²SCAN relaxation (4 atoms, 2,028 k-points, 4 steps): 13 s on 16 vCPUs (Intel Xeon).", "r²SCAN single point with band energies (4 atoms, 432 k-points, bands at 205 k-points): 10 s on 4 vCPUs (AMD EPYC).", "r²SCAN single point with density of states (4 atoms, 1,600 k-points): 36 s on 4 vCPUs (Intel Xeon).", "r²SCAN+SOC single point with density of states (4 atoms, 1,600 k-points): 21 s on 16 vCPUs (Intel Xeon).", "Together these used 16 vCPU-minutes."]}}